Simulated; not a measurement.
{"formula": "Zr2SnC", "space_group": "P6_3/mmc", "property": "phonon spectrum", "method": {"name": "harmonic phonons by finite displacements in r²SCAN", "program": "The DFT code for the forces and phonopy 4.13 for the interpolation, with our own scripts for the force constants and sums", "known_error": "In our tests on crystals that r²SCAN makes metals without moments, the entropy at 298 K was typically 2% from the measured one and at worst 13% too low (13 crystals), the highest optical frequency at Γ, without any longitudinal shift, typically 4% and at worst 14% (14), and the zone's boundary wasn't tested."}, "notes": ["The force constants are from frozen waves at 8 distinct wavevectors, on a superlattice that is at least 13 Å across.", "The electrons are smeared by 0.15 eV, which weakens any anomaly that comes from the Fermi surface.", "The sums over the modes are given whether or not the crystal survives to each temperature, and leave out anharmonicity, thermal expansion and the electrons' part.", "The k-points can move a metal's low modes far: in our tests a denser mesh raised one by half in one metal, and made a large imaginary one real in another.", "An instability that the Fermi surface causes between the calculated wavevectors could be missed, as could a weak one to a uniform strain.", "The Debye temperature is that of a Debye spectrum with the same mean frequency, and can lie far from the usual one, which rests on the sound waves.", "The dispersion's lines are in the reciprocal axes of the conventional cell, and run from Γ up to the wave that doubles the primitive cell. A point with * is interpolated, which is least sure for the lowest branches, and can make a real mode imaginary.", "The values leave out spin–orbit coupling."], "structure": {"cell": {"a": 3.375, "c": 14.659}, "sites": [["Zr", "4f", "1/3", "2/3", 0.5851], ["Sn", "2c", "1/3", "2/3", 0.25], ["C", "2a", 0, 0, 0]], "relaxed_in": "r²SCAN", "starting_structure": "a calculated one from the Materials Project"}, "values": {"has_imaginary_modes": false, "highest_frequency_cm-1": 565, "optical_frequencies_at_gamma_cm-1": [68, 68, 70, 70, 89, 89, 118, 134, 168, 168, 174, 174, 192, 244, 255, 496, 509, 552, 552, 552, 552], "frequencies_at_zone_boundary_cm-1": {"A": [39, 39, 39, 39, 66, 66, 85, 85, 85, 85, 170, 170, 170, 170, 172, 172, 251, 251, 505, 505, 552, 552, 552, 552], "M": [74, 76, 113, 115, 138, 147, 168, 172, 186, 186, 192, 194, 194, 206, 237, 239, 248, 252, 495, 496, 548, 549, 559, 560], "L": [74, 74, 114, 114, 142, 142, 170, 170, 186, 186, 192, 192, 201, 201, 238, 238, 250, 250, 496, 496, 548, 548, 560, 560]}, "dispersion_cm-1": {"(ζ, 0, 0)": {"ζ = 0": [0, 0, 0, 68, 68, 70, 70, 89, 89, 118, 134, 168, 168, 174, 174, 192, 244, 255, 496, 509, 552, 552, 552, 552], "ζ = 1/8*": [41, 54, 67, 68, 70, 89, 94, 97, 112, 124, 146, 169, 173, 176, 183, 201, 242, 255, 502, 511, 545, 545, 552, 553], "ζ = 1/4": [63, 69, 80, 102, 102, 121, 125, 127, 148, 160, 163, 180, 181, 181, 209, 220, 240, 252, 508, 510, 540, 541, 552, 553], "ζ = 3/8*": [72, 73, 102, 114, 132, 141, 156, 158, 172, 176, 184, 186, 191, 208, 231, 235, 244, 247, 502, 503, 550, 550, 550, 552], "ζ = 1/2": [74, 76, 113, 115, 138, 147, 168, 172, 186, 186, 192, 194, 194, 206, 237, 239, 248, 252, 495, 496, 548, 549, 559, 560]}, "(ζ, ζ, 0)": {"ζ = 0": [0, 0, 0, 68, 68, 70, 70, 89, 89, 118, 134, 168, 168, 174, 174, 192, 244, 255, 496, 509, 552, 552, 552, 552], "ζ = 1/6*": [67, 73, 87, 105, 115, 126, 138, 140, 156, 161, 171, 185, 192, 194, 212, 223, 241, 250, 508, 509, 541, 542, 553, 556], "ζ = 1/4": [80, 83, 103, 106, 138, 141, 171, 175, 180, 182, 187, 202, 219, 219, 223, 234, 242, 245, 497, 501, 556, 557, 557, 559], "ζ = 1/3*": [94, 94, 95, 97, 141, 141, 190, 190, 193, 194, 194, 196, 229, 229, 232, 232, 238, 240, 492, 498, 562, 562, 564, 564], "ζ = 1/2": [74, 76, 113, 115, 138, 147, 168, 172, 186, 186, 192, 194, 194, 206, 237, 239, 248, 252, 495, 496, 548, 549, 559, 560]}, "(0, 0, ζ)": {"ζ = 0": [0, 0, 0, 68, 68, 70, 70, 89, 89, 118, 134, 168, 168, 174, 174, 192, 244, 255, 496, 509, 552, 552, 552, 552], "ζ = 1/8*": [10, 10, 17, 63, 63, 74, 74, 89, 89, 110, 141, 168, 168, 173, 173, 191, 245, 255, 497, 509, 552, 552, 552, 552], "ζ = 1/4*": [20, 20, 34, 56, 56, 78, 78, 88, 88, 97, 152, 168, 168, 172, 172, 186, 247, 254, 499, 508, 552, 552, 552, 552], "ζ = 3/8*": [30, 30, 48, 48, 50, 82, 82, 82, 87, 87, 162, 169, 169, 171, 171, 180, 249, 253, 502, 507, 552, 552, 552, 552], "ζ = 1/2": [39, 39, 39, 39, 66, 66, 85, 85, 85, 85, 170, 170, 170, 170, 172, 172, 251, 251, 505, 505, 552, 552, 552, 552]}}, "density_of_states": {"bin_width_cm-1": 40, "percent_of_modes": [0, 8, 12, 11, 22, 12, 8, 0, 0, 0, 0, 0, 8, 15, 2]}, "mean_frequency_cm-1": 256, "mean_frequency_by_element_cm-1": {"Zr": 193, "Sn": 111, "C": 525}, "debye_temperature_of_the_mean_frequency_K": 490, "widest_gap_cm-1": 237, "branch_groups": [{"branches": 18, "range_cm-1": [0, 255], "kinetic_energy_percent": {"Zr": 66, "Sn": 33}}, {"branches": 2, "range_cm-1": [492, 512], "kinetic_energy_percent": {"C": 96}}, {"branches": 4, "range_cm-1": [539, 565], "kinetic_energy_percent": {"C": 97}}], "zero_point_energy_meV_per_atom": 47.5, "vibrational_free_energy_meV_per_atom": {"50 K": 47, "100 K": 44, "200 K": 30, "298 K": 6, "600 K": -106, "1000 K": -312}, "vibrational_entropy_J_per_K_mol_atoms": {"50 K": 2.3, "100 K": 8.3, "200 K": 19.1, "298 K": 27.1, "600 K": 43.0, "1000 K": 55.4}, "isochoric_heat_capacity_J_per_K_mol_atoms": {"50 K": 5.2, "100 K": 12.2, "200 K": 18.6, "298 K": 21.4, "600 K": 23.9, "1000 K": 24.5}, "isochoric_specific_heat_at_298_K_J_per_g_K": 0.273, "mean_on_site_force_constant_N_per_m": {"Zr": 221, "Sn": 98, "C": 198}, "rms_displacement_along_one_axis_at_298_K_Å": {"Zr": 0.058, "Sn": 0.085, "C": 0.067}, "rms_displacement_along_one_axis_at_0_K_Å": {"Zr": 0.033, "Sn": 0.038, "C": 0.054}, "rms_displacement_by_axis_at_298_K_Å": {"Zr": {"c": 0.057, "perpendicular to c": 0.059}, "Sn": {"c": 0.06, "perpendicular to c": 0.095}, "C": {"c": 0.071, "perpendicular to c": 0.065}}}, "ground_state": {"method": "r²SCAN", "program": "dft", "energy_above_hull_meV_per_atom": 0, "magnetic_order": "none"}, "notes_on_the_results": {"notes": ["The zone's boundary is listed only where a wave doubles the cell. The softest mode there has 54% of its kinetic energy on Zr and 43% on Sn, and moves the atoms mostly perpendicular to c."]}, "run_times": {"this_property": ["r²SCAN single point (8 atoms, 1,024 k-points): 21 s on 4 vCPUs (AMD EPYC).", "r²SCAN single point, 32 runs: from 28 s (8 atoms, 1,024 k-points) to 2.4 min (32 atoms, 256 k-points) on 16 vCPUs (AMD EPYC), summing to 43 min.", "phonopy, phonon spectrum and thermal properties from given force constants (8 atoms): 1 s on 4 vCPUs (AMD EPYC).", "phonopy, phonon density of states from given force constants (8 atoms): 2 s on 4 vCPUs (AMD EPYC).", "phonopy, phonon dispersion from given force constants (8 atoms): 2 s on 4 vCPUs (AMD EPYC).", "Together these used 11 vCPU-hours."]}}